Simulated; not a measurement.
{"material": "amorphous Al₆₉La₃₁ oxide", "family": "amorphous high-κ oxides", "design": {"base": "Al", "second": "La", "second_percent": 31, "third": null, "third_percent": 0, "fourth": null, "fourth_percent": 0, "nitrogen": 0}, "nominal_atomic_percent": {"Al": 27.6, "La": 12.4, "O": 60.0}, "method": "One cell of this glass, which learned potentials quenched from the melt and DFT then relaxed. One cell's values scatter about the glass's. Springs kept the hot anions from pairing. So fast a quench leaves more disorder than a real glass has, and the composition may really crystallise or unmix. VASP then calculated the cells in r²SCAN+rVV10 at one k-point, without spin. A cell counts as relaxed if no force is over 0.15 eV/Å. A learned potential proposes how the ions follow a strain or a field, and directions in which it slides are pinned. That can leave one cell's modulus a fifth too high. The moduli are Voigt's averages, an upper bound. Neighbours are counted within 1.32 times the cation's usual distance to its three nearest anions, and their means are over the cations. The mean bond length averages each kind of bond's median. The formation energy is from the elements' crystals and molecules, whose runs had their own cutoff and k-meshes, with no correction. The electrons' responses are plain r²SCAN's. The spectrum is of independent electrons on a finer mesh, with the empty bands raised by HSE06's shift. Tauc's line is fitted where α is 30,000 to 200,000 per cm, and no gap is given where it ends well below the cells' lowest transitions. The index is at 633 nm, from ε∞ in a finite field, with that spectrum's dispersion.", "check_against_measurements": {"summary": "Against measurements on dense films and bulk glasses of oxides and oxynitrides, this method's mean error, and its root-mean-square error in a change, were: density 1% low and 5% (45 cases); Young's modulus 18% low and 21% (29 cases); index 1% high and 3% (34 cases); dielectric constant κ 3% low and 37% (76 cases); Tauc gap 13% low and 23% (31 cases, and 1 with no value). Over amorphous materials of all sorts, they were 1% high and 2% for 50 bond lengths, and 1% high and 13% for 53 coordination numbers. No formation energy or thermal conductivity was compared.", "properties": {"density": {"bar": "met", "least_change_taken_as_resolved": "12%"}, "Young's modulus": {"bar": "missed, with an error in a change of 21% (23% among films), against a bar of 11% and 64% for predicting no change", "least_change_taken_as_resolved": "26%"}, "refractive index": {"bar": "missed, with an error in a change of 4.1% among films, against a bar of 3.5% and 19% for predicting no change", "least_change_taken_as_resolved": "7%"}, "dielectric constant κ": {"bar": "missed, with an error in a change of 37% (45% among films), against a bar of 15% and 90% for predicting no change", "least_change_taken_as_resolved": "57%"}, "Tauc gap": {"bar": "missed, with an error in a change of 23%, against a bar of 9% and 39% for predicting no change", "least_change_taken_as_resolved": "26%"}, "mean bond length": {"bar": "missed, with an error in a change of 2.7% among films, against a bar of 2% and 22% for predicting no change", "least_change_taken_as_resolved": "4%"}, "mean coordination number": {"bar": "missed, with an error in a change of 13% (15% among films), against a bar of 10% and 69% for predicting no change", "least_change_taken_as_resolved": "17%"}}}, "atoms_in_the_cell": {"Al": 28, "La": 12, "O": 60}, "density_g_per_cm3": 4.296, "youngs_modulus_gpa": 101.335, "mean_coordination": 5.175, "mean_bond_length_angstrom": 2.094, "formation_energy_ev_per_atom": -3.402, "bulk_modulus_gpa": 73.523, "shear_modulus_gpa": 39.887, "failures": [], "structure_from_the_learned_potential": {"cubic_cell_side_angstrom": 10.961, "positions_angstrom": {"Al": [[5.746, 7.626, 7.752], [0.212, 0.808, 8.29], [8.445, 9.091, 4.452], [2.058, 5.647, 7.884], [3.236, 8.078, 9.52], [8.42, 10.008, 10.495], [4.074, 9.973, 7.605], [10.78, 3.071, 2.616], [10.854, 5.36, 0.615], [9.625, 1.757, 10.71], [3.704, 1.75, 10.864], [9.284, 5.73, 3.592], [9.368, 7.644, 1.369], [1.517, 3.0, 9.429], [6.66, 1.39, 10.824], [3.084, 8.953, 4.787], [5.345, 2.951, 2.252], [9.517, 1.656, 5.441], [0.211, 10.219, 5.922], [8.244, 6.609, 6.575], [7.583, 3.775, 5.76], [4.421, 3.302, 5.075], [2.34, 3.735, 0.958], [2.602, 1.244, 6.54], [0.22, 7.044, 5.959], [0.175, 9.392, 3.266], [7.548, 9.476, 7.581], [3.816, 6.291, 5.926]], "La": [[2.564, 1.112, 3.28], [10.467, 8.086, 8.969], [1.691, 10.264, 0.1], [5.204, 3.731, 8.494], [4.609, 6.056, 0.368], [1.946, 6.042, 3.449], [8.724, 0.537, 2.554], [7.811, 4.348, 0.871], [5.989, 0.318, 5.137], [6.08, 6.386, 3.792], [9.56, 4.226, 8.364], [5.17, 9.575, 1.683]], "O": [[3.317, 8.272, 0.318], [0.9, 10.633, 2.313], [9.693, 2.479, 1.349], [9.96, 6.38, 7.141], [4.063, 4.95, 4.673], [10.69, 6.335, 4.442], [9.575, 8.822, 2.654], [8.82, 8.362, 10.85], [1.834, 6.32, 6.184], [8.248, 7.353, 4.941], [10.448, 2.038, 3.982], [5.511, 6.808, 6.248], [0.881, 4.063, 10.949], [10.368, 4.784, 2.36], [3.212, 9.768, 9.08], [1.786, 10.927, 5.557], [3.681, 0.271, 1.013], [10.383, 0.656, 6.7], [7.582, 7.692, 7.809], [9.478, 5.309, 10.472], [4.753, 7.258, 9.12], [3.699, 5.22, 7.441], [2.909, 2.502, 5.404], [10.06, 10.138, 4.532], [8.568, 10.101, 8.78], [7.599, 5.048, 7.029], [4.054, 10.168, 3.876], [0.391, 10.212, 9.038], [1.421, 8.521, 4.129], [7.164, 9.854, 3.408], [1.859, 7.068, 8.965], [7.81, 9.879, 5.947], [3.471, 8.778, 6.485], [2.697, 5.388, 1.458], [0.037, 8.655, 6.648], [5.205, 1.682, 9.939], [9.64, 0.091, 0.255], [5.646, 7.409, 1.837], [8.384, 6.443, 2.221], [4.201, 0.604, 6.903], [5.784, 9.459, 7.73], [3.871, 2.842, 1.326], [5.825, 4.623, 2.201], [8.034, 2.282, 10.138], [3.724, 7.338, 4.322], [6.95, 10.644, 0.246], [8.055, 4.649, 4.291], [1.733, 1.682, 7.985], [1.923, 1.631, 10.666], [1.546, 3.107, 2.466], [3.233, 3.563, 9.923], [0.973, 4.347, 8.287], [0.052, 7.076, 0.967], [10.616, 2.148, 9.323], [8.998, 2.967, 6.452], [4.914, 2.192, 3.752], [7.958, 1.397, 4.61], [6.26, 4.742, 10.198], [6.673, 2.054, 1.523], [5.92, 3.136, 6.039]]}}, "structure_relaxed_by_dft": {"cubic_cell_side_angstrom": 10.935, "positions_angstrom": {"Al": [[5.745, 7.606, 7.742], [0.202, 0.756, 8.294], [8.438, 9.046, 4.397], [2.07, 5.605, 7.874], [3.207, 8.051, 9.496], [8.372, 10.01, 10.455], [4.076, 9.952, 7.592], [10.753, 3.113, 2.607], [10.876, 5.403, 0.589], [9.606, 1.765, 10.691], [3.692, 1.765, 10.834], [9.247, 5.764, 3.623], [9.318, 7.638, 1.349], [1.488, 2.973, 9.404], [6.643, 1.417, 10.781], [3.074, 8.929, 4.766], [5.333, 2.95, 2.246], [9.52, 1.638, 5.438], [0.217, 10.17, 5.903], [8.223, 6.57, 6.559], [7.58, 3.72, 5.733], [4.42, 3.277, 5.078], [2.316, 3.725, 0.91], [2.591, 1.231, 6.528], [0.238, 7.016, 5.969], [0.171, 9.364, 3.258], [7.545, 9.455, 7.551], [3.826, 6.286, 5.916]], "La": [[2.548, 1.14, 3.268], [10.389, 8.012, 8.993], [1.703, 10.218, 0.127], [5.243, 3.725, 8.465], [4.586, 6.027, 0.367], [1.949, 5.958, 3.466], [8.718, 0.576, 2.564], [7.826, 4.367, 0.885], [5.971, 0.279, 5.131], [6.067, 6.372, 3.776], [9.544, 4.2, 8.345], [5.162, 9.554, 1.656]], "O": [[3.277, 8.277, 0.321], [0.876, 10.623, 2.317], [9.67, 2.51, 1.345], [9.939, 6.346, 7.137], [4.087, 4.931, 4.672], [10.7, 6.274, 4.458], [9.539, 8.77, 2.679], [8.733, 8.363, 10.825], [1.858, 6.306, 6.193], [8.28, 7.284, 4.894], [10.422, 2.061, 3.965], [5.534, 6.801, 6.222], [0.831, 4.034, 10.902], [10.349, 4.83, 2.333], [3.189, 9.741, 9.05], [1.789, 10.889, 5.536], [3.687, 0.298, 1.022], [10.369, 0.628, 6.695], [7.586, 7.67, 7.79], [9.481, 5.381, 10.413], [4.736, 7.244, 9.105], [3.721, 5.196, 7.429], [2.892, 2.506, 5.406], [10.032, 10.128, 4.52], [8.545, 10.123, 8.743], [7.578, 5.002, 7.005], [4.043, 10.142, 3.848], [0.36, 10.145, 9.084], [1.406, 8.497, 4.136], [7.14, 9.835, 3.378], [1.84, 7.013, 8.966], [7.786, 9.794, 5.898], [3.504, 8.751, 6.459], [2.607, 5.404, 1.4], [0.019, 8.622, 6.648], [5.186, 1.702, 9.895], [9.58, 0.107, 0.279], [5.613, 7.387, 1.823], [8.355, 6.433, 2.216], [4.2, 0.604, 6.877], [5.783, 9.442, 7.726], [3.858, 2.861, 1.325], [5.813, 4.622, 2.192], [8.024, 2.305, 10.097], [3.712, 7.309, 4.307], [6.896, 10.642, 0.211], [8.043, 4.616, 4.269], [1.732, 1.628, 7.991], [1.905, 1.646, 10.686], [1.547, 3.153, 2.468], [3.204, 3.567, 9.919], [0.978, 4.299, 8.238], [0.036, 7.14, 0.889], [10.597, 2.12, 9.302], [8.991, 2.935, 6.459], [4.901, 2.182, 3.744], [7.936, 1.414, 4.631], [6.264, 4.735, 10.179], [6.667, 2.066, 1.511], [5.913, 3.09, 6.044]]}}, "run_times": ["melt and quench on the learned potential PET-MAD-S 1.6 (with VASP's single points, to correct its pressure), 6 runs (100 atoms): 3,634 to 6,560 s each on 4 vCPUs (AMD EPYC, Intel Xeon).", "r²SCAN+rVV10 relaxation in VASP, 6 runs (100 atoms): 495 to 1,492 s each on 16 vCPUs (AMD EPYC).", "r²SCAN response to a field in VASP, 4 runs (100 atoms): 1,449 to 2,441 s each on 16 vCPUs (AMD EPYC).", "r²SCAN+rVV10 force constants in VASP, 4 runs (100 atoms): 906 to 1,030 s each on 16 vCPUs (AMD EPYC).", "r²SCAN+rVV10 elastic constants in VASP, 6 runs (100 atoms): 1,264 to 2,963 s each on 16 vCPUs (AMD EPYC, Intel Xeon).", "HSE06 levels in VASP, 4 runs (100 atoms): 144 to 316 s each on 16 vCPUs (AMD EPYC, Intel Xeon).", "r²SCAN optical spectrum in VASP, 4 runs (100 atoms): 714 to 884 s each on 16 vCPUs (AMD EPYC, Intel Xeon)."]}